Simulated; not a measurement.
{"formula": "Mg2ZrTiN4", "space_group": "P2/m", "property": "phonon spectrum", "method": {"name": "harmonic phonons by finite displacements in r²SCAN", "program": "Our DFT code for the forces and phonopy 4.13 for the interpolation, with our own scripts for the force constants and sums", "known_error": "In our tests of r²SCAN, 11 of 136 crystals with a measured structure had an imaginary mode, and in 7 crystals whose lowest mode was at 20i to 73i cm⁻¹, VASP's lay within 9 cm⁻¹ of it."}, "notes": ["The force constants are from frozen waves at 12 distinct wavevectors, on a superlattice that is at least 10 Å across.", "The LO–TO splitting is from Born charges and ε∞ found by perturbation theory in our DFT code with r²SCAN.", "The zone's boundary is listed only where a wave doubles the cell.", "The dispersion's lines are in the reciprocal axes of the conventional cell, and run from Γ up to the wave that doubles the primitive cell. A point with * is interpolated, which is least sure for the lowest branches, and can make a real mode imaginary. At ζ = 0 the longitudinal modes have their shift for that direction.", "A negative frequency is an imaginary one.", "Wavevectors q are in the reciprocal axes of the conventional cell."], "caution": "Some of these results are doubtful; see the notes after them.", "structure": {"cell": {"a": 5.369, "b": 3.12, "c": 5.392, "beta": 109.52}, "sites": [["Mg", "1a", 0, 0, 0], ["Mg", "1f", 0, 0.5, 0.5], ["Zr", "1e", 0.5, 0.5, 0], ["Ti", "1g", 0.5, 0, 0.5], ["N", "2m", 0.2637, 0, 0.7444], ["N", "2n", 0.2678, 0.5, 0.2653]], "relaxed_in": "r²SCAN", "starting_structure": "a calculated one from the Alexandria database"}, "values": {"has_imaginary_modes": true, "most_imaginary_frequency_cm-1": -189, "most_imaginary_at": "Γ", "highest_frequency_cm-1": 709, "optical_frequencies_at_gamma_cm-1": [-189, 64, 132, 183, 242, 252, 297, 297, 314, 364, 393, 399, 434, 447, 471, 501, 519, 521, 600, 634, 700], "frequencies_at_zone_boundary_cm-1": {"q = (1/2, 0, 0)": [-178, 30, 115, 146, 199, 202, 216, 240, 256, 258, 321, 339, 389, 394, 407, 431, 463, 484, 530, 557, 560, 640, 677, 706], "q = (1/2, 0, 1/2)": [-162, 146, 165, 183, 222, 225, 229, 272, 281, 294, 296, 319, 380, 393, 394, 434, 443, 447, 524, 529, 600, 635, 670, 692], "q = (0, 0, 1/2)": [-159, 126, 128, 153, 210, 226, 229, 263, 285, 301, 318, 346, 352, 381, 394, 430, 431, 481, 528, 555, 605, 616, 698, 701], "q = (0, 1/2, 1/2)": [-126, 97, 125, 177, 229, 271, 314, 334, 336, 338, 345, 351, 400, 426, 433, 471, 476, 496, 542, 559, 565, 595, 623, 694], "q = (1/2, 1/2, 1/2)": [-114, 62, 99, 143, 233, 264, 274, 276, 322, 346, 373, 376, 391, 402, 432, 452, 474, 504, 507, 522, 593, 597, 631, 708], "q = (0, 1/2, 0)": [-60, 156, 221, 239, 271, 272, 306, 308, 323, 340, 347, 381, 396, 417, 461, 461, 513, 520, 526, 556, 567, 581, 621, 689], "q = (1/2, 1/2, 0)": [-56, 153, 211, 236, 244, 251, 278, 328, 330, 348, 371, 378, 383, 417, 444, 456, 475, 492, 504, 548, 600, 606, 612, 685]}, "dispersion_cm-1": {"(ζ, 0, 0)": {"ζ = 0": [-189, 0, 0, 0, 66, 135, 183, 242, 252, 297, 308, 354, 393, 399, 421, 447, 461, 486, 519, 521, 592, 634, 683, 700], "ζ = 1/8*": [-187, 35, 40, 74, 78, 143, 186, 243, 251, 293, 309, 348, 395, 406, 425, 445, 453, 484, 522, 522, 589, 636, 682, 701], "ζ = 1/4*": [-183, 40, 77, 107, 143, 168, 191, 241, 250, 283, 314, 338, 400, 412, 428, 440, 440, 482, 526, 530, 581, 640, 680, 704], "ζ = 3/8*": [-179, 34, 105, 136, 181, 198, 208, 235, 250, 270, 322, 333, 402, 404, 405, 434, 455, 484, 529, 543, 571, 640, 678, 705], "ζ = 1/2": [-178, 30, 115, 146, 199, 202, 216, 240, 256, 258, 321, 339, 389, 394, 407, 431, 463, 484, 530, 557, 560, 640, 677, 706]}, "(0, ζ, 0)": {"ζ = 0": [0, 0, 0, 64, 102, 132, 209, 242, 263, 297, 314, 364, 393, 399, 411, 434, 471, 501, 519, 521, 600, 634, 681, 700], "ζ = 1/8*": [54, 72, 109, 131, 136, 169, 226, 245, 280, 298, 317, 364, 388, 397, 431, 453, 472, 484, 519, 535, 593, 625, 683, 692], "ζ = 1/4": [66, 117, 139, 199, 232, 240, 253, 267, 307, 324, 333, 363, 374, 409, 413, 465, 487, 512, 529, 549, 575, 603, 666, 691], "ζ = 3/8*": [-28, 143, 192, 234, 262, 265, 295, 314, 318, 328, 363, 368, 375, 401, 437, 463, 510, 525, 538, 546, 566, 586, 637, 691], "ζ = 1/2": [-60, 156, 221, 239, 271, 272, 306, 308, 323, 340, 347, 381, 396, 417, 461, 461, 513, 520, 526, 556, 567, 581, 621, 689]}, "(0, 0, ζ)": {"ζ = 0": [-189, 0, 0, 0, 116, 183, 197, 252, 291, 297, 297, 357, 393, 399, 417, 447, 465, 497, 519, 521, 593, 634, 689, 700], "ζ = 1/8*": [-184, 42, 47, 77, 125, 185, 201, 250, 288, 297, 300, 358, 392, 395, 422, 444, 459, 492, 516, 522, 596, 635, 690, 701], "ζ = 1/4*": [-174, 81, 89, 142, 153, 191, 213, 245, 281, 298, 311, 358, 389, 389, 413, 438, 450, 483, 520, 525, 602, 632, 694, 702], "ζ = 3/8*": [-163, 112, 118, 153, 201, 212, 237, 240, 270, 300, 326, 349, 376, 383, 392, 432, 439, 480, 527, 541, 606, 622, 697, 702], "ζ = 1/2": [-159, 126, 128, 153, 210, 226, 229, 263, 285, 301, 318, 346, 352, 381, 394, 430, 431, 481, 528, 555, 605, 616, 698, 701]}}, "density_of_states": {"bin_width_cm-1": 40, "percent_of_modes": [0, 1, 3, 6, 5, 6, 8, 7, 9, 10, 7, 6, 7, 7, 4, 5, 2, 5], "percent_imaginary": 2.0}, "mean_frequency_cm-1": null, "zero_point_energy_meV_per_atom": null, "vibrational_entropy_J_per_K_mol_atoms": null, "isochoric_heat_capacity_J_per_K_mol_atoms": null}, "ground_state": {"method": "r²SCAN", "program": "our DFT code", "energy_above_hull_meV_per_atom": 39, "magnetic_order": "none"}, "notes_on_the_results": {"notes": ["There are imaginary modes at 8 of the 12 wavevectors that were calculated. The lowest calculated mode is 189i cm⁻¹ at Γ. It has 62% of its kinetic energy on Ti and 34% on N, and moves the atoms mostly along b. So the crystal would distort at 0 K, unless zero-point motion prevents it. Heat can make such a structure stable, which harmonic phonons can't show.", "The optical frequencies at Γ are without the shift of the longitudinal modes, which takes none above the highest.", "The sums over the modes don't count as values, since they need every mode to be real. With every imaginary mode, which is 2.0% of all, taken as a real one of the same size, the sums over the zone give a mean frequency of 378 cm⁻¹, a zero-point energy of 70.3 meV per atom, and at 298 K an entropy of 16.9 and a heat capacity of 18.7 J/(K·mol of atoms).", "The remaining notes are on the crystal's structure and ground state.", "At its size, the gap in r²SCAN is typically 20 to 40% too narrow, by our tests, and can be under half the real one."]}, "run_times": {"this_property": ["Our DFT code, r²SCAN single point (8 atoms, 640 k-points): 20 s on 4 vCPUs (AMD EPYC).", "Our DFT code, r²SCAN single point, 102 runs: from 9 s (8 atoms, 640 k-points) to 53 s (32 atoms, 160 k-points) on 16 vCPUs (AMD EPYC), summing to 37 min.", "Our DFT code, r²SCAN DFPT permittivity and Born charges with their ground state (8 atoms, 250 k-points, further k-points of its own for the field's response): 29 s on 16 vCPUs (AMD EPYC).", "phonopy, phonon spectrum and thermal properties from given force constants (8 atoms): 4 s on 4 vCPUs (Intel Xeon).", "phonopy, phonon density of states from given force constants (8 atoms): 3 s on 4 vCPUs (Intel Xeon).", "phonopy, phonon dispersion from given force constants (8 atoms): 1 s on 4 vCPUs (Intel Xeon).", "Together these used 10 vCPU-hours."]}}